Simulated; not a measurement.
{"formula": "Ge4Se9", "space_group": "Pca2_1", "property": "point defect", "of": {"defect": "O on Se's site", "site": ["Se", "4a", 0.149, 0.2954, 0.0922]}, "method": {"name": "r²SCAN+rVV10 supercell at one k-point, searched from several starting structures in PBEsol, corrected for its size, and set against HSE06's band edges, with the energies of the states that are stable or nearly so from a larger supercell of 208 atoms", "program": "VASP 6.6.1, with our DFT code for the band edges and the permittivity, and pydefect 0.10.1 for the correction", "known_error": "This sort of defect wasn't checked systematically, but donors' levels deeper than 0.1 eV were 0.4 eV from measured ones on average, and anion vacancies' 0.6 eV; formation energies were 0.5 eV off for Schottky and Frenkel pairs, nearly all in halides, and a like calculation of neutral oxygen vacancies was 0.8 eV off; those tests had no larger supercell."}, "notes": ["O₂ is taken as no richer than at 1000 K and 1 bar, and all else is at 0 K.", "The remaining notes are on the crystal's structure and ground state.", "The gap in r²SCAN+rVV10 is typically 20 to 30% too narrow, by our tests."], "caution": "Some of these results are doubtful; see the notes after them.", "values": {"host_band_gap_eV": 2.27, "stable_charges": [0, -2], "further_charges_may_be_stable": true, "transition_levels": [{"charges": "0/-2", "above_valence_band_eV": 2.21, "below_conduction_band_eV": 0.07}], "formation_energy_with_fermi_level_at_valence_band_top_eV": {"+2": 1.23, "0": 0.64, "-2": 5.05}, "formation_energy_with_fermi_level_in_mid_gap_eV": 0.64, "growth_for_these_energies": {"favours_the_defect": "most", "chemical_potentials_from_elements_at_0_K_eV": {"O": -2.4, "Se": 0.0}, "in_equilibrium_with": ["the phases into which the crystal would decompose, in its place", "elemental Se", "solid GeO₂ from the Materials Project"]}}, "structure": {"cell": {"a": 17.842, "b": 7.03, "c": 12.094}, "sites": [["Ge", "4a", 0.0418, 0.1752, 0], ["Ge", "4a", 0.145, 0.6793, 0.498], ["Ge", "4a", 0.1691, 0.8101, 0.9217], ["Ge", "4a", 0.2261, 0.308, 0.934], ["Se", "4a", 0.0082, 0.329, 0.8312], ["Se", "4a", 0.0436, 0.8386, 0.9793], ["Se", "4a", 0.0525, 0.7569, 0.6317], ["Se", "4a", 0.1093, 0.8286, 0.3295], ["Se", "4a", 0.149, 0.2954, 0.0922], ["Se", "4a", 0.1466, 0.341, 0.4809], ["Se", "4a", 0.1774, 0.5366, 0.8083], ["Se", "4a", 0.2157, 0.0538, 0.8058], ["Se", "4a", 0.2432, 0.7878, 0.0811]], "relaxed_in": "r²SCAN+rVV10", "starting_structure": "a measured one from the Crystallography Open Database"}, "ground_state": {"method": "r²SCAN+rVV10", "program": "our DFT code", "energy_above_hull_meV_per_atom": 6, "magnetic_order": "none"}, "notes_on_the_results": {"notes": ["Charges from +2 to −2 were calculated, in a supercell of 104 atoms whose images lie 14.0 Å apart. There, at one mean-value k-point, away from Γ, VASP relaxed 72 defect structures with PBEsol, and then, with r²SCAN+rVV10, the best at each charge that the defect held. A relaxation stops, often at its first step in the second functional, once it is predicted to gain under 4 meV more in the first or 8 meV in the second, and that gain is counted. One that runs out of steps may have up to 50 meV left. The size correction (after Kumagai and Oba) uses a static permittivity taken as 5.4 to 10.0 by axis. In our DFT code's perturbation theory with r²SCAN a polar vibration is too near zero in frequency to fix the permittivity, and that vibration is taken as real and very soft. Each of three sites of Se had its own search through the charges. The numbers here are for the site Se5, on which the defect costs least in r²SCAN+rVV10, to within 0.1 eV, in mid-gap. Of the nine sites that Se has, only three were calculated.", "Aligned by the mean electrostatic potential, HSE06's valence-band top lies 0.30 eV below r²SCAN+rVV10's, and its conduction-band bottom 0.29 eV above r²SCAN+rVV10's, whose gap is 1.69 eV with the supercell's settings. Unless it is said below, a deep level stays put while those edges move, so its depth changes by that edge's shift.", "With r²SCAN+rVV10, VASP also relaxed the states that are stable or nearly so in a larger supercell, of 208 atoms whose images lie 18.5 Å apart, and corrected them likewise. That changed their energies by −0.01 eV at 0 and −0.12 eV at −2. The results include those changes, while the structures and any other state's energy are the first cell's. Counting from the valence-band top, the first cell alone gave (0/−2) unsettled at 2.26 eV.", "The level (0/−2) is where those two charges cross, but the charge −1 may be stable between them, since no state was found that holds its hole, but with a calculated band mass of 1.4 free-electron masses that would be bound too tightly for a hydrogen-like model. The charge of 0 may not be stable at all, since the state at a charge of −1 may lie lower. No positive state was found to be stable in the gap (though the crossing (+2/0) lies only 0.30 eV inside the valence band).", "At a charge of 0, it has 2 Ge at 1.81 Å, where Se had 2 Ge at 2.36 Å, and lies 0.8 Å off the site. At a charge of −2, it has 2 Ge at 1.76 to 1.86 Å, where Se had 2 Ge at 2.36 Å, and lies 0.8 Å off the site.", "At a charge of +2 it or the atoms near it can rearrange, but the best such structure that was found misses being stable by 0.59 eV where it comes nearest: it has 2 Ge at 1.77 to 1.83 Å, where Se had 2 Ge at 2.36 Å, and lies 0.9 Å off the site, and one Se atom has moved 1.1 Å away from the defect's site.", "These energies put the crystal 6 meV per atom above its competing phases of other formulas, which is within the functional's error, so it is taken as level with them, which narrows the chemical potentials' range or fixes them.", "The levels on the other sites are only for information, and are from r²SCAN+rVV10's energies in the first supercell, counted from HSE06's valence-band top. On Se7 it costs 0.03 eV less in mid-gap, and has no level in the gap. On Se6 it costs 0.12 eV more in mid-gap, and has (0/−2) unsettled at 2.19 eV. So a lower state on another site may have been missed.", "These further numbers aren't settled. With a calculated band mass of 1.4 free-electron masses, a hydrogen-like model would bind the hole at a charge of −1 by roughly 1.2 eV, though it doesn't hold for so tight an orbit.", "With the Fermi level at the valence-band top, the formation energy is 2.91 eV at a charge of +1. By these runs that charge is never stable, and in a larger cell the defect may not keep it.", "The level (0/−2) lies inside r²SCAN's own conduction band, and would leave the gap if it moved with that edge to HSE06's. The level (0/−2) lies so near the conduction-band bottom that the charge −2 may not be stable. An electron that might trap itself beside it wasn't sought. Only the nearest neighbours are listed, so longer bonds may be left out. An element's sites are numbered in the order in which the structure lists them."]}, "run_times": {"this_property": ["Our DFT code, r²SCAN single point (52 atoms, 8 k-points): 72 s on 4 vCPUs (AMD EPYC).", "Our DFT code, r²SCAN single point (52 atoms, 36 k-points): 72 s on 16 vCPUs (AMD EPYC).", "Our DFT code, r²SCAN single point with band energies, 3 runs (52 atoms): from 37 s (8 k-points, bands at 4 k-points) to 88 s (8 k-points, bands at 27 k-points) on 16 vCPUs (AMD EPYC), summing to 2.9 min.", "Our DFT code, HSE06 single point (52 atoms, 4 k-points): 8.1 min on 32 vCPUs (AMD EPYC).", "Our DFT code, r²SCAN DFPT Γ-point phonons, permittivity and Born charges with their ground state (52 atoms, 12 k-points, further k-points of its own for the field's response): 16 min on 16 vCPUs (AMD EPYC).", "pydefect, finite-size charge corrections, 78 runs: 2 to 3 s each on 4 vCPUs, summing to 3.1 min.", "Its runs, timed or not, include those on the perfect crystal, and any on an element, but not those behind its hull of competing phases."]}}